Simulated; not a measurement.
{"formula": "Pb2NiPuO8", "space_group": "Cmmm", "property": "band gap", "method": {"name": "HSE06, without phonons or spin–orbit coupling", "program": "dft", "known_error": "We have no test on such magnets, and in our tests on four magnetic dioxides of actinides HSE06 missed the measured gap by 0.3 eV on average."}, "notes": ["Whether the gap is direct is judged in the zone of the magnetic cell, which is twice as large as the crystal's primitive cell and folds its bands.", "Spin–orbit coupling, which is left out, may narrow this gap.", "In our tests on 186 insulators with lead, it took 0.3 eV off the gap in the median, and up to 1.4.", "Excitations within a partly filled d shell can absorb light far below this gap.", "The remaining notes are on the crystal's structure and ground state.", "A partly filled 5f shell has several states in r²SCAN, and a calculation can end in one that is up to 0.1 eV per atom above the lowest, with another gap and another ranking of the magnetic orders.", "r²SCAN puts the filled 5f levels of plutonium too high and the empty ones too low, so the real gap may be much wider than r²SCAN's, as it was by 1.5 to 2 eV in our tests of three dioxides.", "r²SCAN+U can choose the wrong magnetic order, or give one to a crystal that really has none."], "caution": "The crystal's structure or ground state is in some doubt; see the notes after the results.", "values": {"band_gap_eV": 2.53, "gap_type": "indirect", "least_direct_gap_eV": 2.65, "band_gap_with_spin_orbit_eV": null, "sizes_of_the_largest_moments_within_atomic_spheres_μB": {"Pu": 2.14, "Ni": 1.73, "O": 0.16}}, "structure": {"cell": {"a": 7.075, "b": 7.112, "c": 6.42}, "sites": [["Pb", "4k", 0, 0, 0.2419], ["Ni", "2b", 0.5, 0, 0], ["Pu", "2c", 0.5, 0, 0.5], ["O", "4g", 0.2052, 0, 0], ["O", "4h", 0.1931, 0, 0.5], ["O", "8n", 0, 0.3166, 0.2616]], "relaxed_in": "r²SCAN+U (U = 2.4 eV on Ni)", "starting_structure": "a calculated one from the Alexandria database"}, "ground_state": {"method": "r²SCAN+U", "program": "dft", "energy_above_hull_meV_per_atom": 63, "band_gap_eV": 0.99, "band_gap_with_spin_orbit_eV": 0.93, "magnetic_order": "antiferromagnetic"}, "notes_on_the_results": {"notes": ["HSE06 with spin–orbit coupling isn't set up here for magnets. The change that the coupling makes in r²SCAN+U would leave a gap of 2.47 eV, but what it does to this partly filled shell there needn't hold in HSE06.", "The remaining notes are on the crystal's structure and ground state.", "The crystal's relaxation began in space group C2/m with 12 atoms in the primitive cell, and ended within 0.03 Å of the higher symmetry of space group Cmmm.", "The ground state's moments on plutonium are the spins alone, without the orbital moments that spin–orbit coupling brings. The real moments on plutonium, and their order, may be quite different, or they may vanish."]}, "run_times": {"this_property": ["HSE06 single point with band energies, 2 runs (24 atoms, 24 k-points, bands at 4 k-points, spin-polarised): 5.5 to 8.6 min each on 16 vCPUs (AMD EPYC).", "PBEsol+U single point, 6 runs (24 atoms, 8 k-points, spin-polarised): 34 to 47 s each on 4 vCPUs (Intel Xeon), summing to 3.9 min.", "PBEsol+U single point (24 atoms, 8 k-points, spin-polarised): 52 s on 16 vCPUs (Intel Xeon).", "PBEsol+U search for the lowest filling of the orbitals (24 atoms, 8 k-points, spin-polarised, light settings): 4.0 min on 4 vCPUs (Intel Xeon).", "Together these used 4.5 vCPU-hours."]}}